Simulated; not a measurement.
{"formula": "SrFe2(SO3)4", "space_group": "P2/m", "property": "magnetic ground state among collinear orders", "method": {"name": "r²SCAN+U (U = 2.5 eV on Fe)", "program": "dft", "known_error": "On oxides and halides with a U in our tests, it told rightly whether a magnet has a net moment or is an antiferromagnet in 158 of 184, missed measured ordered moments by 0.3 μB on average, and gave an order to 10 of 11 that really have none. Its competing phases and elements may have used any of our builds. Put on one zero, their energies agreed within 0.13 meV per atom in nine of ten, but about one magnetic run in fifty ended in another state."}, "notes": ["The moments are spins alone, and a site's is that within a sphere whose radius is about 0.4 of its atom's shortest bond.", "A label such as Fe1 counts that element's sites, in the structure's order.", "In our tests on oxides, the gap in r²SCAN with a U missed measured ones by 0.5 eV on average, and was about as often too wide as too narrow."], "caution": "Some of these results are doubtful; see the notes after them.", "values": {"magnetic_order": "antiferromagnetic", "kind_of_order_is_decided_in_this_method": true, "net_moment_μB_per_formula_unit": 0.0, "site_moments_μB": {"Fe1": [4.01, -4.01], "Fe2": [4.02, -4.02], "O1": [0.07, -0.07], "O2": [0.07, -0.07], "O3": [0.07, -0.07], "O4": [0.06, -0.06]}, "list_of_orders": [{"order": "the ground state's order (spins opposed in all of the Fe1–Fe1 pairs at 5.22 Å, half of the Fe1–Fe2 pairs at 5.58 Å, half at 5.72 Å, none of the Fe1–Fe1 pairs at 7.03 Å and all at 7.14 Å)", "energy_meV_per_magnetic_atom": -10.9}, {"order": "spins opposed in all of the Fe1–Fe1 pairs at 5.22 Å, half of the Fe1–Fe2 pairs at 5.58 Å, half at 5.72 Å, all of the Fe1–Fe1 pairs at 7.03 Å and all at 7.14 Å", "energy_meV_per_magnetic_atom": -10.9}, {"order": "spins opposed in all of the Fe1–Fe1 pairs at 5.22 Å, half of the Fe1–Fe2 pairs at 5.58 Å, half at 5.72 Å, none of the Fe1–Fe1 pairs at 7.03 Å and none at 7.14 Å", "energy_meV_per_magnetic_atom": -10.8}, {"order": "parallel spins", "energy_meV_per_magnetic_atom": 0}]}, "structure": {"cell": {"a": 7.029, "b": 5.217, "c": 7.137, "beta": 91.8}, "sites": [["Sr", "1a", 0, 0, 0], ["Fe", "1c", 0, 0, 0.5], ["Fe", "1e", 0.5, 0.5, 0], ["S", "2m", 0.3942, 0, 0.7779], ["S", "2n", 0.2012, 0.5, 0.3702], ["O", "2m", 0.2664, 0, 0.6024], ["O", "2n", 0.3671, 0.5, 0.2411], ["O", "4o", 0.077, 0.2665, 0.3049], ["O", "4o", 0.3193, 0.2274, 0.8967]], "relaxed_in": "r²SCAN+U (U = 2.5 eV on Fe)", "starting_structure": "a calculated one from the Open Quantum Materials Database"}, "ground_state": {"method": "r²SCAN+U", "program": "dft", "energy_above_hull_meV_per_atom": 158}, "notes_on_the_results": {"notes": ["By their coarse meshes of k-points, the list's energies can be several meV off.", "Spins are opposed in all of the Fe1–Fe1 pairs at 5.22 Å and in all of the Fe2–Fe2 pairs at 5.22 Å. The spins form alternating (011) layers, 4.2 Å apart.", "This is the lowest state found from 11 collinear starts. The list's distances and energies, per Fe, are from rougher runs with fewer k-points, on the structure relaxed from parallel spins. With the full k-points, and relaxed only where that promised a gain, this state lies 10.9 meV per Fe below parallel spins. Relaxing this order promised next to no gain, so its structure is the one to which the parallel start relaxed. The list leaves out further states, from −10.8 up."]}}